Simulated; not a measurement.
{"formula": "La2YPd2AgIn3", "space_group": "Amm2", "property": "Bader charges", "method": {"name": "r²SCAN, with Bader's analysis of the density", "program": "our DFT code", "known_error": "In our tests on over 100 crystals, our DFT code's and VASP's mean charges of an element differed by 0.01 e in the median, and by about 0.3 e at most, in perchlorates, where our DFT code's match a calculation with all the electrons."}, "notes": ["A Bader charge is not an oxidation state: in a salt it's usually smaller, and in an alloy it also counts how the atoms share the space.", "Our own script averages the atoms' charges, and gives any maximum of the density on a bond between two like atoms of a non-metal or metalloid to those atoms.", "Electrons between the atoms, as in an electride, count as an atom's unless the density has a maximum there."], "structure": {"cell": {"a": 4.044, "b": 13.62, "c": 7.813}, "sites": [["La", "4d", 0, 0.2082, 0], ["Y", "2a", 0, 0, 0.378], ["Pd", "4e", 0.5, 0.1637, 0.2918], ["Ag", "2a", 0, 0, 0.7894], ["In", "2b", 0.5, 0, 0.0545], ["In", "4e", 0.5, 0.1252, 0.6584]], "relaxed_in": "r²SCAN", "starting_structure": "a calculated one from the Open Quantum Materials Database"}, "values": {"mean_charges_e": {"La": 1.43, "Y": 1.67, "Pd": -1.37, "Ag": -0.83, "In": -0.32}, "mean_basin_volumes_Å3": {"La": 22.7, "Y": 17.0, "Pd": 26.6, "Ag": 22.9, "In": 25.6}}, "ground_state": {"method": "r²SCAN", "program": "our DFT code", "energy_above_hull_meV_per_atom": 18, "magnetic_order": "none"}, "run_times": {"this_property": ["Our DFT code, r²SCAN single point with Bader charges (9 atoms, 420 k-points): 51 s on 4 vCPUs (AMD EPYC)."]}}